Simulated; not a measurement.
{"formula": "Li2CdSiS4", "space_group": "Pmn2_1", "property": "Raman spectrum", "method": {"name": "harmonic modes at Γ, from force constants, Born charges and Raman tensors by perturbation theory in r²SCAN, with Placzek's formula for a powder's areas at 532 nm and 300 K, off resonance", "program": "The DFT code, with our own scripts for the modes, their symmetries and their areas", "known_error": "In our tests on 40 insulators, half of 110 measured Raman lines were met within 1.4%, and nine in ten within 7%; the line of largest area was the one that is measured strongest in 8 of 10 crystals (whose spectra we took from memory), and no efficiency was set against a measured one."}, "notes": ["Strongest means of largest area. Widths aren't calculated, and a narrow line may stand taller.", "Only a few kinds of bond are examined in naming a mode's motion, so it may also stretch others.", "The remaining notes are on the crystal's structure and ground state.", "The gap in r²SCAN is typically 20 to 30% too narrow, by our tests."], "caution": "Some of these results are doubtful; see the notes after them.", "values": {"lines_allowed_by_symmetry": 45, "strongest_line_cm-1": 254, "strongest_line_percent_of_area": 16, "strongest_line_efficiency_1e-9_per_cm_per_sr": 110, "total_efficiency_1e-9_per_cm_per_sr": 710, "lines": [{"frequency_cm-1": 52, "symmetry": "A2", "area_percent_of_strongest": 53, "kinetic_energy_and_motion": "Cd 76%, S 20%"}, {"frequency_cm-1": 62, "symmetry": "A1", "area_percent_of_strongest": 39, "kinetic_energy_and_motion": "Cd 77%, S 20%"}, {"frequency_cm-1": 72, "symmetry": "B2", "area_percent_of_strongest": 2, "kinetic_energy_and_motion": "Cd 84%"}, {"frequency_cm-1": 79, "symmetry": "B1", "area_percent_of_strongest": 13, "kinetic_energy_and_motion": "S 49%, Cd 41%"}, {"frequency_cm-1": 86, "symmetry": "A2", "area_percent_of_strongest": 25, "kinetic_energy_and_motion": "S 83%, Li 17%; turns SiS₄ groups"}, {"frequency_cm-1": 95, "symmetry": "A1", "area_percent_of_strongest": 35, "kinetic_energy_and_motion": "S 51%, Cd 34%"}, {"frequency_cm-1": 103, "symmetry": "B2", "area_percent_of_strongest": 10, "kinetic_energy_and_motion": "S 44%, Cd 38%"}, {"frequency_cm-1": 126, "symmetry": "A1", "area_percent_of_strongest": 20, "kinetic_energy_and_motion": "S 47%, Cd 25%, Si 24%"}, {"frequency_cm-1": 141, "symmetry": "B2", "area_percent_of_strongest": 15, "kinetic_energy_and_motion": "S 60%, Si 22%; shifts SiS₄ groups"}, {"frequency_cm-1": 152, "symmetry": "A2", "area_percent_of_strongest": 24, "kinetic_energy_and_motion": "S 76%, Li 15%"}, {"frequency_cm-1": 164, "symmetry": "A2", "area_percent_of_strongest": "<1", "kinetic_energy_and_motion": "S 77%"}, {"frequency_cm-1": 165, "symmetry": "B1", "area_percent_of_strongest": "<1", "kinetic_energy_and_motion": "S 79%, Li 20%; bends SiS₄ groups"}, {"frequency_cm-1": 187, "symmetry": "B1", "area_percent_of_strongest": "<1", "kinetic_energy_and_motion": "S 93%; turns SiS₄ groups"}, {"frequency_cm-1": 194, "symmetry": "A1", "area_percent_of_strongest": 78, "kinetic_energy_and_motion": "S 70%"}, {"frequency_cm-1": 203, "symmetry": "B2", "area_percent_of_strongest": "<1", "kinetic_energy_and_motion": "S 83%; turns SiS₄ groups"}, {"frequency_cm-1": 205, "symmetry": "A2", "area_percent_of_strongest": 7, "kinetic_energy_and_motion": "S 66%"}, {"frequency_cm-1": 210, "symmetry": "B1", "area_percent_of_strongest": 7, "kinetic_energy_and_motion": "S 64%, Si 17%"}, {"frequency_cm-1": 223, "symmetry": "B1", "area_percent_of_strongest": 1, "kinetic_energy_and_motion": "S 73%, Li 16%"}, {"frequency_cm-1": 226, "symmetry": "A2", "area_percent_of_strongest": 5, "kinetic_energy_and_motion": "S 74%, Li 15%; stretches Cd–S"}, {"frequency_cm-1": 254, "symmetry": "A1", "area_percent_of_strongest": 100, "kinetic_energy_and_motion": "S 88%; bends SiS₄ groups"}, {"frequency_cm-1": 263, "symmetry": "B2", "area_percent_of_strongest": 12, "kinetic_energy_and_motion": "S 84%; bends SiS₄ groups"}, {"frequency_cm-1": 273, "symmetry": "A1", "area_percent_of_strongest": 18, "kinetic_energy_and_motion": "S 75%; bends SiS₄ groups"}, {"frequency_cm-1": 275, "symmetry": "B2", "area_percent_of_strongest": 2, "kinetic_energy_and_motion": "S 83%; bends SiS₄ groups"}, {"frequency_cm-1": 290, "symmetry": "A1", "area_percent_of_strongest": 50, "kinetic_energy_and_motion": "S 86%; bends SiS₄ groups"}, {"frequency_cm-1": 295, "symmetry": "B2", "area_percent_of_strongest": 13, "kinetic_energy_and_motion": "S 88%; bends SiS₄ groups"}, {"frequency_cm-1": 340, "symmetry": "B2", "area_percent_of_strongest": "<1", "kinetic_energy_and_motion": "Li 65%, S 35%"}, {"frequency_cm-1": 344, "symmetry": "A2", "area_percent_of_strongest": "<1", "kinetic_energy_and_motion": "Li 82%, S 18%"}, {"frequency_cm-1": 345, "symmetry": "B1", "area_percent_of_strongest": "<1", "kinetic_energy_and_motion": "Li 86%"}, {"frequency_cm-1": 349, "symmetry": "A1", "area_percent_of_strongest": 5, "kinetic_energy_and_motion": "Li 86%"}, {"frequency_cm-1": 357, "symmetry": "A1", "area_percent_of_strongest": 2, "kinetic_energy_and_motion": "Li 78%, S 21%"}, {"frequency_cm-1": 357, "symmetry": "B2", "area_percent_of_strongest": "<1", "kinetic_energy_and_motion": "Li 87%"}, {"frequency_cm-1": 360, "symmetry": "B1", "area_percent_of_strongest": "<1", "kinetic_energy_and_motion": "Li 75%, S 25%"}, {"frequency_cm-1": 363, "symmetry": "A2", "area_percent_of_strongest": "<1", "kinetic_energy_and_motion": "Li 72%, S 28%"}, {"frequency_cm-1": 376, "symmetry": "B2", "area_percent_of_strongest": 1, "kinetic_energy_and_motion": "Li 75%, S 25%"}, {"frequency_cm-1": 384, "symmetry": "A2", "area_percent_of_strongest": 1, "kinetic_energy_and_motion": "Li 77%, S 23%"}, {"frequency_cm-1": 385, "symmetry": "B1", "area_percent_of_strongest": 11, "kinetic_energy_and_motion": "Li 77%, S 23%"}, {"frequency_cm-1": 386, "symmetry": "A1", "area_percent_of_strongest": 13, "kinetic_energy_and_motion": "Li 81%, S 18%"}, {"frequency_cm-1": 396, "symmetry": "A1", "area_percent_of_strongest": 60, "kinetic_energy_and_motion": "S 92%; stretches Si–S symmetrically"}, {"frequency_cm-1": 425, "symmetry": "B2", "area_percent_of_strongest": 2, "kinetic_energy_and_motion": "S 60%, Li 39%; stretches Si–S symmetrically"}, {"frequency_cm-1": 495, "symmetry": "B1", "area_percent_of_strongest": "<1", "kinetic_energy_and_motion": "Si 64%, S 35%; stretches Si–S antisymmetrically"}, {"frequency_cm-1": 506, "symmetry": "A1", "area_percent_of_strongest": 3, "kinetic_energy_and_motion": "Si 62%, S 38%; stretches Si–S antisymmetrically"}, {"frequency_cm-1": 507, "symmetry": "A2", "area_percent_of_strongest": "<1", "kinetic_energy_and_motion": "Si 65%, S 34%; stretches Si–S antisymmetrically"}, {"frequency_cm-1": 516, "symmetry": "A1", "area_percent_of_strongest": 9, "kinetic_energy_and_motion": "Si 65%, S 34%; stretches Si–S antisymmetrically"}, {"frequency_cm-1": 521, "symmetry": "B2", "area_percent_of_strongest": "<1", "kinetic_energy_and_motion": "Si 65%, S 35%; stretches Si–S antisymmetrically"}, {"frequency_cm-1": 540, "symmetry": "B2", "area_percent_of_strongest": 1, "kinetic_energy_and_motion": "Si 65%, S 33%; stretches Si–S antisymmetrically"}], "optical_modes_by_where_symmetry_allows_them": {"Raman": "10A2", "Raman and infrared": "13A1 + 9B1 + 13B2"}, "mean_electronic_permittivity": 4.35}, "structure": {"cell": {"a": 7.662, "b": 6.801, "c": 6.342}, "sites": [["Li", "4b", 0.2457, 0.1702, 0], ["Cd", "2a", 0, 0.3554, 0.4998], ["Si", "2a", 0, 0.6756, 1.0006], ["S", "2a", 0, 0.3761, 0.903], ["S", "2a", 0, 0.6947, 0.3361], ["S", "4b", 0.223, 0.8282, 0.8825]], "relaxed_in": "r²SCAN", "starting_structure": "a calculated one from the Open Quantum Materials Database"}, "ground_state": {"method": "r²SCAN", "program": "dft", "energy_above_hull_meV_per_atom": 0, "magnetic_order": "none"}, "notes_on_the_results": {"notes": ["The line at 194 cm⁻¹ is 78% as strong as the strongest, so the calculation's error could make them change places.", "In the vibration at 254 cm⁻¹, with the largest move of an atom taken as 0.1 Å, the first-order changes of length include +0.01 to +0.04 Å for Li–S (2.39 to 2.45 Å long, and changing most at 2.44) and −0.10 to −0.01 Å for Cd–S (2.53 to 2.57 Å long, and changing most at 2.56).", "For the three strongest lines, the sites with at least 15% of the kinetic energy are: S1 (65%) and S3 (19%) in the A1 line at 254 cm⁻¹; S2 (37%) and S3 (21%) in the A1 line at 194 cm⁻¹; S3 (37%), S2 (29%) and S1 (27%) in the A1 line at 396 cm⁻¹. An element's sites are numbered in the structure's order.", "Polar modes are given at their transverse frequencies, with only the Raman area that is scattered within about 15 cm⁻¹ of those. Their longitudinal and oblique waves scatter at other frequencies, up to 565 cm⁻¹, and are left out of the lines, the total and the shares.", "A separate calculation of its harmonic spectrum, by frozen waves, found no imaginary mode at its own wavevectors."]}, "run_times": {"this_property": ["r²SCAN DFPT Γ-point phonons, permittivity and Born charges with their ground state (16 atoms, 36 k-points, further k-points of its own for the field's response): 6 s on one H100 GPU.", "r²SCAN DFPT Raman tensors and χ⁽²⁾ with their ground state (16 atoms, 18 k-points, 4×4×4 k-mesh for the density and further k-points of its own for the field's response): 3.7 min on 16 vCPUs (AMD EPYC).", "Together these used 59 vCPU-minutes and 6 s of an H100."]}}